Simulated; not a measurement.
{"formula": "CoV2O6", "space_group": "C2/c", "property": "band gap", "method": {"name": "HSE06, without phonons or spin–orbit coupling", "program": "dft", "known_error": "In our tests on 44 magnetic insulators of 3d metals, HSE06 missed the measured gap, mostly an edge of absorption, by 0.7 eV on average, and was usually too wide."}, "notes": ["The least direct gap is taken within one spin.", "HSE06's band edges were sought on its k-mesh, at points where the ground state's bands lie at or near their edges, and where its own levels pointed to a narrower gap. So a place that symmetry doesn't fix is usually taken from those bands, and is only rough.", "Excitations within a partly filled d shell can absorb light far below this gap.", "Coordinates of k are in the reciprocal axes of the conventional cell.", "The remaining notes are on the crystal's structure and ground state.", "r²SCAN+U can choose the wrong magnetic order, or give one to a crystal that really has none."], "caution": "The crystal's structure or ground state is in some doubt; see the notes after the results.", "values": {"band_gap_eV": 3.19, "gap_type": "between opposite spins", "valence_top_at": "Γ", "conduction_bottom_at": "near k = (0.77, 0, −0.29)", "least_direct_gap_eV": 3.27, "least_direct_gap_at": "near k = (0.13, 0.04, 0.24)", "sizes_of_the_largest_moments_within_atomic_spheres_μB": {"Co": 2.6}}, "measured": ["Measured on CoV2O6 (C2/m): ordered moment 4.77 μB (for Co, including a large orbital part, at 4 K, by neutron diffraction, on a powder).", "Measured on CoV2O6 (C2/m): ordered moment 4.77 μB (for Co, 4 K, neutron powder diffraction)."], "structure": {"cell": {"a": 9.936, "b": 8.926, "c": 5.78, "beta": 110.71}, "sites": [["Co", "4e", 0, 0.0868, 0.25], ["V", "8f", 0.2048, 0.4084, 0.2406], ["O", "8f", 0.1143, 0.0819, 0.6432], ["O", "8f", 0.1404, 0.4919, 0.9448], ["O", "8f", 0.148, 0.2338, 0.2215]], "relaxed_in": "r²SCAN+U (U = 2.3 eV on Co and 1 eV on V)", "starting_structure": "a calculated one from the Alexandria database"}, "ground_state": {"method": "r²SCAN+U", "program": "dft", "energy_above_hull_meV_per_atom": 0, "band_gap_eV": 2.39, "magnetic_order": "ferromagnetic", "kind_of_order_is_decided_in_this_method": false}, "notes_on_the_results": {"notes": ["The valence top is in the minority spin, and the conduction bottom in the other.", "The remaining notes are on the crystal's structure and ground state.", "The magnetic order is undecided, since the lowest states are too close to rank with confidence.", "The gap depends on the order: in r²SCAN+U and on the same k-points, another state, with opposed spins and no net moment, has a gap that is 0.07 eV wider."]}, "run_times": {"this_property": ["HSE06 single point with band energies (18 atoms, 36 k-points, bands at 7 k-points, spin-polarised): 59 s on 16 vCPUs (AMD EPYC)."]}}